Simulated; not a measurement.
{"formula": "C12H12Cl2N2O3", "space_group": "P-1", "property": "Bader charges", "method": {"name": "r²SCAN+rVV10, with Bader's analysis of the density", "program": "our DFT code", "known_error": "In our tests on over 100 crystals, our DFT code's and VASP's mean charges of an element differed by 0.01 e in the median, and by about 0.3 e at most, in perchlorates, where our DFT code's match a calculation with all the electrons."}, "notes": ["Sites are numbered by element in the order of the structure's list, and are given only where an element's atoms differ by 0.05 e or more.", "A Bader charge is not an oxidation state: in a salt it's usually smaller, and in an alloy it also counts how the atoms share the space.", "Our own script averages the atoms' charges, and gives any maximum of the density on a bond between two like atoms of a non-metal or metalloid to those atoms.", "The remaining notes are on the crystal's structure and ground state.", "In a crystal of molecules, the gap in r²SCAN+rVV10 was typically 35 to 45% narrower than by G₀W₀ in our tests."], "values": {"mean_charges_e": {"C": 0.35, "H": 0.11, "O": -1.18, "N": -0.7, "Cl": -0.27}, "charges_of_unlike_sites_e": {"C1": -0.01, "C2": 0.0, "C3": 0.02, "C4": 0.06, "C5": -0.02, "C6": 0.56, "C7": 1.61, "C8": 1.07, "C9": 0.43, "C10": 0.06, "C11": -0.01, "C12": 0.41, "H1": 0.04, "H2": 0.11, "H3": 0.02, "H4": 0.14, "H5": 0.06, "H6": 0.11, "H7": 0.11, "H8": 0.52, "H9": 0.02, "H10": 0.06, "H11": 0.09, "H12": 0.05, "O1": -1.22, "O2": -1.18, "O3": -1.14, "N1": -0.64, "N2": -0.77, "Cl1": -0.3, "Cl2": -0.25}, "mean_basin_volumes_Å3": {"C": 9.0, "H": 6.0, "O": 15.6, "N": 11.4, "Cl": 30.5}}, "structure": {"cell": {"a": 4.334, "b": 8.853, "c": 16.703, "alpha": 96.6, "beta": 92.01, "gamma": 99.61}, "sites": [["C", "2i", 0.0019, -0.0004, 0.1567], ["C", "2i", 0.0958, 0.2112, 0.5436], ["C", "2i", 0.1084, -0.0065, 0.2355], ["C", "2i", 0.1316, 0.5968, 0.1112], ["C", "2i", 0.1489, 0.1133, 0.1129], ["C", "2i", 0.1634, 0.5234, 0.2523], ["C", "2i", 0.2904, 0.5269, 0.3355], ["C", "2i", 0.3086, 0.6215, 0.1936], ["C", "2i", 0.3449, 0.353, 0.5587], ["C", "2i", 0.3607, 0.1018, 0.2699], ["C", "2i", 0.401, 0.2207, 0.1474], ["C", "2i", 0.4899, 0.7839, 0.7735], ["H", "2i", -0.0055, 0.2031, 0.4822], ["H", "2i", -0.0056, 0.9059, 0.27], ["H", "2i", 0.0891, 0.7844, 0.414], ["H", "2i", 0.0935, 0.3643, 0.8832], ["H", "2i", 0.0643, 0.1195, 0.0517], ["H", "2i", 0.0894, 0.4761, 0.0856], ["H", "2i", 0.1982, 0.084, 0.8691], ["H", "2i", 0.1507, 0.6831, 0.6796], ["H", "2i", 0.1943, 0.1072, 0.5494], ["H", "2i", 0.2527, 0.4583, 0.5519], ["H", "2i", 0.4812, 0.6904, 0.8857], ["H", "2i", 0.4628, 0.6528, 0.4814], ["O", "2i", 0.1771, 0.4337, 0.3804], ["O", "2i", 0.4484, 0.2866, 0.7924], ["O", "2i", 0.4676, 0.3617, 0.6416], ["N", "2i", 0.0862, 0.5758, 0.7781], ["N", "2i", 0.2346, 0.6777, 0.7374], ["Cl", "2i", 0.3444, 0.7045, 0.0408], ["Cl", "2i", 0.4965, 0.0938, 0.3681]], "relaxed_in": "r²SCAN+rVV10", "starting_structure": "a measured one from the Crystallography Open Database"}, "ground_state": {"method": "r²SCAN+rVV10", "program": "our DFT code", "energy_above_hull_meV_per_atom": 325, "magnetic_order": "none"}, "notes_on_the_results": {"notes": ["The remaining notes are on the crystal's structure and ground state.", "Its volume ends 8% smaller than in the measured structure from which it began. The calculation leaves out thermal and zero-point expansion."]}, "run_times": {"this_property": ["Our DFT code, r²SCAN+rVV10 single point with Bader charges (62 atoms, 72 k-points): 56 s on 16 vCPUs (Intel Xeon)."]}}